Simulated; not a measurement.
{"formula": "ErOF", "space_group": "R-3m", "property": "lattice thermal conductivity", "of": {"temperature_K": 600}, "method": {"name": "the phonons' Boltzmann equation with three-phonon, four-phonon and isotope scattering, and wave-like tunnelling between branches, on forces from r²SCAN", "program": "Our DFT code, phono3py 4.13 and FourPhonon 1.3, with our own scripts for the force constants", "known_error": "In our test of r²SCAN near 300 K on 7 crystals with such strongly damped phonons, it was typically a factor of 1.4 from the measured value, and mostly too low."}, "notes": ["The crystal is taken as perfectly ordered, and any mixing of its elements on one kind of site, as in a solid solution, would usually lower the conductivity, and greatly if their masses differ widely.", "The conductivity is a mean over directions, for the perfect lattice as it is at 0 K, whether or not that survives to this temperature.", "The force constants were fitted to the forces in 124 randomly displaced supercells, with Born charges found by perturbation theory in our DFT code with r²SCAN.", "The strongest bonds set the cubic forces' share, which says little of a loosely held atom.", "The carriers' medians are weighted by the heat that each mode carries, and that of the free path needn't be the product of the other two. These medians follow whichever modes still carry the heat, so more scattering can raise them.", "Branches are counted from the lowest at each wavevector.", "The phonons' mesh has 2,025 wavevectors, and a listed mode's share of the heat is that of all its equivalent wavevectors together. The modes nearest Γ also stand for the longer waves that the mesh misses, so their shares, and those of the lowest frequencies, depend on the mesh.", "Tunnelling between branches is in the conductivity, and is left out of the shares of the heat and of the medians.", "The grains' walls are taken to scatter every phonon. The values by axis within one grain have the bulk crystal's tunnelling.", "The 4f levels of Er, which scatter phonons and hold heat in a real crystal, are left out.", "Wavevectors q are in the reciprocal axes of the conventional cell.", "Our tests of these vibrations against measurement had no crystal with a partly filled 4f shell in the core.", "The remaining notes are on the crystal's structure and ground state.", "Er is calculated as trivalent, with its 4f electrons held in the core, so their moment and levels are left out. Its PAW file is pslibrary's, regenerated with an added f projector that was set by agreement with VASP.", "The gap in r²SCAN is usually too narrow, but the 4f levels that are left out, above all Pr's and Tb's, can really lie inside a wide gap, and make the real one narrower still."], "caution": "Some of these results are doubtful; see the notes after them.", "values": {"conductivity_W_per_m_K": 3.3, "conductivity_by_axis_W_per_m_K": {"a": 3.7, "b": 3.7, "c": 2.6}, "isotopically_pure_conductivity_W_per_m_K": 3.3, "conductivity_in_100_nm_grains_W_per_m_K": 2.8, "conductivity_by_axis_within_one_100_nm_grain_W_per_m_K": {"a": 3.1, "b": 3.1, "c": 2.1}, "frequency_below_which_heat_is_carried_in_100_nm_grains_cm-1": {"50%": 85, "90%": 281}, "percent_of_heat_by_the_lowest_three_branches_in_100_nm_grains": 63, "lattice_thermal_diffusivity_mm2_per_s": 1.1, "isochoric_heat_capacity_MJ_per_m3_K": 3.13, "heat_carriers": {"median_free_path_nm": 8.7, "median_speed_km_per_s": 2.8, "median_lifetime_ps": 3.1, "percent_of_heat_capacity_that_carries_half_the_heat": 1.3}, "frequency_below_which_heat_is_carried_cm-1": {"50%": 71, "90%": 220}, "percent_of_heat_by_frequency_cm-1": {"0 to 50": 36, "50 to 100": 28, "100 to 150": 16, "150 to 200": 8, "200 to 250": 3, "250 to 300": 1, "300 to 350": 3, "over 350": 5}, "percent_of_heat_by_branch": {"1": 22, "2": 25, "3": 23, "4": 7, "5": 8, "6": 3, "7 to 18": 12}, "modes_that_carry_the_most_heat": [{"branch": 3, "at": "q = (1/15, 0, 0)", "equivalent_wavevectors": 6, "frequency_cm-1": 37, "speed_km_per_s": 5.5, "lifetime_ps": 20, "percent_of_heat": 6.5}, {"branch": 1, "at": "q = (1/15, 0, 0)", "equivalent_wavevectors": 6, "frequency_cm-1": 20, "speed_km_per_s": 3.1, "lifetime_ps": 40, "percent_of_heat": 4.1}, {"branch": 2, "at": "q = (1/15, 0, 0)", "equivalent_wavevectors": 6, "frequency_cm-1": 21, "speed_km_per_s": 3.3, "lifetime_ps": 24, "percent_of_heat": 2.8}, {"branch": 3, "at": "q = (1/15, 0, 1/3)", "equivalent_wavevectors": 6, "frequency_cm-1": 53, "speed_km_per_s": 5.5, "lifetime_ps": 9.2, "percent_of_heat": 2.5}, {"branch": 2, "at": "q = (0, 1/15, 1/3)", "equivalent_wavevectors": 6, "frequency_cm-1": 31, "speed_km_per_s": 3.2, "lifetime_ps": 21, "percent_of_heat": 2.0}, {"branch": 1, "at": "q = (0, 1/15, 1/3)", "equivalent_wavevectors": 6, "frequency_cm-1": 26, "speed_km_per_s": 3.1, "lifetime_ps": 20, "percent_of_heat": 1.7}, {"branch": 2, "at": "q = (1/15, 1/15, 1/3)", "equivalent_wavevectors": 12, "frequency_cm-1": 40, "speed_km_per_s": 3.4, "lifetime_ps": 9.9, "percent_of_heat": 1.6}, {"branch": 3, "at": "q = (0, 1/15, 1/3)", "equivalent_wavevectors": 6, "frequency_cm-1": 46, "speed_km_per_s": 4.9, "lifetime_ps": 7.5, "percent_of_heat": 1.6}], "heat_capacity_weighted_anharmonic_linewidth_percent_of_frequency": 6.5, "cubic_forces_at_classical_thermal_displacements_percent_of_harmonic": 21, "four_phonon_percent_of_heat_carrying_phonons_scattering": 10, "tunnelling_percent_of_conductivity": 15}, "structure": {"cell": {"a": 3.745, "c": 18.623}, "sites": [["Er", "6c", 0, 0, 0.2416], ["O", "6c", 0, 0, 0.1212], ["F", "6c", 0, 0, 0.3695]], "relaxed_in": "r²SCAN", "starting_structure": "a calculated one from the Materials Project"}, "ground_state": {"method": "r²SCAN", "program": "our DFT code", "energy_above_hull_meV_per_atom": 0, "magnetic_order_without_4f_moments": "none"}, "notes_on_the_results": {"notes": ["The conductivity would be 10% higher without four-phonon scattering, and unchanged in the relaxation-time approximation.", "Our own correction for the longest sound waves, which phono3py's mesh samples poorly, gives 10% of the conductivity.", "Tunnelling isn't calculated again for the mean values without four-phonon scattering, with one isotope of each element and in grains, but is held at 0.50 W/(m K).", "By the fitted force constants, the lowest optical mode at Γ is 104 cm⁻¹, moving the atoms mostly perpendicular to c, with 98% of its kinetic energy on Er; and the lowest mode of the waves that double the cell, at q = (0, 0, 3/2), is 61 cm⁻¹, moving the atoms mostly perpendicular to c, with 92% of its kinetic energy on Er.", "At 600 K its phonons are strongly damped. Heat then also shifts their frequencies, which is left out, and can change the value by a third or more.", "A separate calculation of its harmonic spectrum, by frozen waves, found no imaginary mode at its own wavevectors."]}, "run_times": {"this_property": ["Drawing of randomly displaced supercells: 1 s on 4 vCPUs (Intel Xeon).", "Our DFT code, r²SCAN single point, 128 runs: from 4 s (18 atoms, 2×2×2 k-mesh) to 21 s (30 atoms, 16 k-points) on 4 vCPUs (AMD EPYC), summing to 24 min.", "Our DFT code, r²SCAN DFPT permittivity and Born charges with their ground state (6 atoms, 108 k-points): 27 s on 4 vCPUs (AMD EPYC).", "phono3py and FourPhonon, phonon Boltzmann transport with three-phonon scattering and randomly sampled four-phonon processes, after a fit of force constants to given forces (6 atoms, 2,025 three-phonon q-points): 2.5 min on 16 vCPUs (AMD EPYC).", "Together these used 2.3 vCPU-hours."]}}